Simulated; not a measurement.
{"material": "amorphous Si₈₆Ca₈B₆ oxynitride with 79% N", "family": "silicate glasses and oxynitrides", "design": {"base": "Si", "second": "B", "second_percent": 6, "third": "Ca", "third_percent": 8, "fourth": null, "fourth_percent": 0, "nitrogen": 79}, "nominal_atomic_percent": {"B": 2.55, "Ca": 3.4, "N": 45.45, "O": 12.08, "Si": 36.52}, "method": "One cell of this glass, which learned potentials quenched from the melt and DFT then relaxed. One cell's values scatter about the glass's. Springs kept the hot anions from pairing. So fast a quench leaves more disorder than a real glass has, and the composition may really crystallise or unmix. VASP then calculated the cells in r²SCAN+rVV10 at one k-point, without spin. A cell counts as relaxed if no force is over 0.15 eV/Å. A learned potential proposes how the ions follow a strain or a field, and directions in which it slides are pinned. That can leave one cell's modulus a fifth too high. The moduli are Voigt's averages, an upper bound. Neighbours are counted within 1.32 times the cation's usual distance to its three nearest anions, and their means are over the cations. The mean bond length averages each kind of bond's median. The formation energy is from the elements' crystals and molecules, whose runs had their own cutoff and k-meshes, with no correction. The electrons' responses are plain r²SCAN's. The spectrum is of independent electrons on a finer mesh, with the empty bands raised by HSE06's shift. Tauc's line is fitted where α is 30,000 to 200,000 per cm, and no gap is given where it ends well below the cells' lowest transitions. The index is at 633 nm, from ε∞ in a finite field, with that spectrum's dispersion.", "check_against_measurements": {"summary": "Against measurements on dense films and bulk glasses of oxides and oxynitrides, this method's mean error, and its root-mean-square error in a change, were: density 1% low and 5% (45 cases); Young's modulus 18% low and 21% (29 cases); index 1% high and 3% (34 cases); dielectric constant κ 3% low and 37% (76 cases); Tauc gap 13% low and 23% (31 cases, and 1 with no value). Over amorphous materials of all sorts, they were 1% high and 2% for 50 bond lengths, and 1% high and 13% for 53 coordination numbers. No formation energy or thermal conductivity was compared.", "properties": {"density": {"bar": "met", "least_change_taken_as_resolved": "12%"}, "Young's modulus": {"bar": "missed, with an error in a change of 21% (23% among films), against a bar of 11% and 64% for predicting no change", "least_change_taken_as_resolved": "26%"}, "refractive index": {"bar": "missed, with an error in a change of 4.1% among films, against a bar of 3.5% and 19% for predicting no change", "least_change_taken_as_resolved": "7%"}, "dielectric constant κ": {"bar": "missed, with an error in a change of 37% (45% among films), against a bar of 15% and 90% for predicting no change", "least_change_taken_as_resolved": "45%"}, "Tauc gap": {"bar": "missed, with an error in a change of 23%, against a bar of 9% and 39% for predicting no change", "least_change_taken_as_resolved": "26%"}, "mean bond length": {"bar": "missed, with an error in a change of 2.7% among films, against a bar of 2% and 22% for predicting no change", "least_change_taken_as_resolved": "4%"}, "mean coordination number": {"bar": "missed, with an error in a change of 13% (15% among films), against a bar of 10% and 69% for predicting no change", "least_change_taken_as_resolved": "17%"}}}, "atoms_in_the_cell": {"B": 3, "Ca": 3, "N": 45, "O": 12, "Si": 36}, "density_g_per_cm3": 2.902, "youngs_modulus_gpa": 195.288, "mean_coordination": 4.095, "mean_bond_length_angstrom": 1.799, "formation_energy_ev_per_atom": -1.451, "static_dielectric_constant": 7.956, "refractive_index": 1.934, "tauc_gap_ev": 4.626, "bulk_modulus_gpa": 129.032, "shear_modulus_gpa": 78.256, "electronic_dielectric_constant": 3.641, "hse06_gap_between_levels_at_gamma_ev": 4.299, "failures": [], "structure_from_the_learned_potential": {"cubic_cell_side_angstrom": 10.441, "positions_angstrom": {"B": [[5.86, 7.066, 9.902], [7.151, 9.552, 2.995], [6.429, 4.71, 10.401]], "Ca": [[10.324, 6.062, 5.72], [8.719, 3.944, 2.351], [5.0, 4.19, 7.898]], "N": [[5.296, 10.077, 9.668], [9.745, 3.859, 5.354], [9.632, 8.297, 5.561], [1.049, 7.039, 8.089], [4.058, 0.807, 3.241], [0.54, 0.095, 0.209], [2.311, 8.955, 3.789], [8.164, 6.805, 7.194], [2.993, 9.394, 1.133], [1.659, 0.928, 2.5], [8.053, 8.465, 3.228], [7.473, 3.754, 0.017], [0.48, 7.776, 0.368], [2.567, 9.016, 9.198], [6.304, 9.741, 1.79], [6.35, 5.765, 9.328], [8.314, 5.973, 4.368], [1.094, 2.33, 7.073], [0.394, 1.274, 4.996], [0.333, 5.009, 1.412], [0.992, 9.8, 6.999], [5.261, 4.789, 0.872], [3.075, 5.33, 7.267], [2.015, 3.352, 4.37], [4.589, 7.381, 0.036], [2.96, 6.227, 2.34], [3.03, 8.048, 6.41], [5.69, 0.291, 6.68], [9.646, 9.074, 8.646], [3.039, 0.426, 5.834], [7.458, 2.157, 5.573], [6.536, 3.801, 3.355], [4.666, 2.61, 5.255], [6.947, 7.992, 9.76], [2.04, 6.087, 4.636], [8.145, 9.946, 6.568], [6.816, 4.443, 6.157], [6.531, 7.539, 5.61], [3.816, 3.693, 2.828], [0.776, 4.319, 8.95], [8.815, 3.502, 7.859], [2.66, 5.337, 10.139], [6.804, 0.189, 3.915], [9.572, 1.807, 9.375], [0.241, 7.378, 3.027]], "O": [[6.815, 1.758, 8.75], [4.693, 8.831, 4.444], [9.937, 9.995, 3.278], [8.533, 6.362, 1.714], [1.569, 2.775, 0.491], [4.316, 1.819, 7.976], [8.116, 10.365, 10.424], [9.188, 6.399, 9.526], [6.02, 6.864, 2.997], [9.972, 1.934, 2.197], [4.523, 6.156, 5.05], [5.697, 2.033, 1.651]], "Si": [[10.287, 7.555, 9.234], [3.488, 2.412, 3.912], [5.398, 3.618, 2.141], [2.843, 10.189, 2.63], [9.557, 0.104, 9.698], [4.385, 1.334, 6.354], [5.598, 0.765, 8.383], [5.674, 0.717, 2.623], [9.79, 9.436, 6.92], [2.657, 4.813, 3.471], [3.291, 9.233, 5.187], [6.276, 3.286, 4.903], [1.971, 5.515, 8.519], [3.159, 6.35, 5.957], [1.981, 8.489, 7.689], [7.746, 6.702, 8.858], [7.367, 5.996, 5.765], [10.434, 2.951, 8.279], [8.369, 3.43, 6.254], [9.651, 8.531, 3.824], [6.745, 9.523, 0.119], [1.413, 0.813, 6.308], [0.222, 0.943, 3.384], [7.685, 6.81, 3.065], [1.264, 4.371, 0.185], [3.846, 5.957, 0.79], [0.827, 1.519, 1.137], [1.944, 7.296, 3.344], [5.391, 7.385, 4.408], [7.081, 0.516, 5.638], [7.931, 8.247, 6.181], [10.225, 6.591, 1.533], [3.988, 9.007, 10.185], [8.05, 2.752, 9.251], [0.673, 2.943, 5.406], [1.543, 9.153, 0.205]]}}, "structure_relaxed_by_dft": {"cubic_cell_side_angstrom": 10.436, "positions_angstrom": {"B": [[5.854, 7.058, 9.885], [7.159, 9.549, 2.988], [6.424, 4.707, 10.39]], "Ca": [[10.321, 6.072, 5.679], [8.71, 3.937, 2.33], [4.962, 4.17, 7.89]], "N": [[5.293, 10.072, 9.665], [9.749, 3.875, 5.375], [9.621, 8.311, 5.558], [1.039, 7.037, 8.077], [4.059, 0.802, 3.24], [0.541, 0.089, 0.223], [2.301, 8.952, 3.786], [8.166, 6.8, 7.182], [2.996, 9.384, 1.139], [1.664, 0.935, 2.497], [8.052, 8.458, 3.221], [7.466, 3.743, 0.041], [0.472, 7.767, 0.37], [2.565, 9.005, 9.2], [6.296, 9.73, 1.787], [6.345, 5.755, 9.307], [8.298, 5.969, 4.362], [1.09, 2.329, 7.075], [0.392, 1.283, 4.992], [0.32, 4.998, 1.405], [0.998, 9.794, 6.99], [5.254, 4.787, 0.866], [3.071, 5.332, 7.265], [2.028, 3.361, 4.382], [4.591, 7.376, 0.039], [2.962, 6.216, 2.339], [3.034, 8.051, 6.412], [5.695, 0.29, 6.676], [9.655, 9.076, 8.647], [3.039, 0.428, 5.819], [7.464, 2.165, 5.568], [6.534, 3.798, 3.347], [4.67, 2.606, 5.255], [6.947, 7.984, 9.748], [2.047, 6.087, 4.635], [8.149, 9.96, 6.579], [6.809, 4.443, 6.157], [6.53, 7.54, 5.604], [3.821, 3.683, 2.826], [0.777, 4.319, 8.944], [8.803, 3.49, 7.866], [2.657, 5.339, 10.132], [6.814, 0.198, 3.907], [9.569, 1.803, 9.382], [0.236, 7.361, 3.032]], "O": [[6.804, 1.766, 8.749], [4.684, 8.828, 4.44], [9.948, 9.985, 3.267], [8.523, 6.352, 1.708], [1.574, 2.774, 0.484], [4.303, 1.807, 7.972], [8.112, 10.356, 10.427], [9.18, 6.386, 9.522], [6.012, 6.864, 2.994], [9.968, 1.939, 2.196], [4.525, 6.152, 5.058], [5.692, 2.028, 1.644]], "Si": [[10.276, 7.548, 9.229], [3.489, 2.404, 3.906], [5.397, 3.612, 2.131], [2.845, 10.183, 2.633], [9.557, 0.101, 9.707], [4.385, 1.326, 6.346], [5.596, 0.761, 8.38], [5.676, 0.712, 2.62], [9.793, 9.438, 6.917], [2.679, 4.81, 3.477], [3.28, 9.231, 5.181], [6.274, 3.289, 4.895], [1.964, 5.516, 8.515], [3.152, 6.353, 5.956], [1.979, 8.484, 7.69], [7.742, 6.694, 8.845], [7.36, 5.994, 5.768], [10.429, 2.953, 8.279], [8.363, 3.438, 6.261], [9.648, 8.526, 3.822], [6.738, 9.513, 0.119], [1.416, 0.816, 6.304], [0.228, 0.942, 3.38], [7.675, 6.807, 3.055], [1.265, 4.369, 0.184], [3.846, 5.951, 0.79], [0.829, 1.522, 1.135], [1.945, 7.289, 3.338], [5.384, 7.384, 4.407], [7.086, 0.524, 5.63], [7.921, 8.256, 6.182], [10.215, 6.582, 1.533], [3.986, 8.998, 10.186], [8.042, 2.75, 9.259], [0.678, 2.952, 5.409], [1.54, 9.142, 0.216]]}}, "run_times": ["melt and quench on the learned potential PET-MAD-S 1.6 (with VASP's single points, to correct its pressure), 6 runs (97 to 101 atoms): 5,978 to 6,416 s each on 4 vCPUs (AMD EPYC).", "r²SCAN+rVV10 relaxation in VASP, 6 runs (97 to 101 atoms): 273 to 536 s each on 16 vCPUs (AMD EPYC, Intel Xeon).", "r²SCAN response to a field in VASP, 4 runs (99 to 101 atoms): 487 to 1,328 s each on 16 vCPUs (AMD EPYC, Intel Xeon).", "r²SCAN+rVV10 force constants in VASP, 4 runs (99 to 101 atoms): 453 to 525 s each on 16 vCPUs (AMD EPYC, Intel Xeon).", "r²SCAN+rVV10 elastic constants in VASP, 6 runs (97 to 101 atoms): 469 to 1,109 s each on 16 vCPUs (AMD EPYC, Intel Xeon).", "HSE06 levels in VASP, 4 runs (99 to 101 atoms): 77 to 128 s each on 16 vCPUs (AMD EPYC, Intel Xeon).", "r²SCAN optical spectrum in VASP, 4 runs (99 to 101 atoms): 445 to 676 s each on 16 vCPUs (AMD EPYC, Intel Xeon)."]}